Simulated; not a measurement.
{"compound": "C6H18Ge2S", "formula": "C6H18Ge2S", "g_per_mol": 267.5, "smiles": "[CH3][Ge]([CH3])([CH3])[S][Ge]([CH3])([CH3])[CH3]", "crystal": "This packing is hypothetical. The start is the measured structure of C6H18SSi2 (at 100 K, Jens P. Eussner and Stefanie Dehnen, 2014, doi:10.1039/C4cc05666C; COD 7115670), with its Si replaced by Ge. A real crystal of the compound, if there is one, may pack or join in another way, which would probably make it less volatile. As it's used here, it's in C2/c and is made of molecules, with 2 C6H18Ge2S in a primitive cell.", "method": "Plane-wave PAW DFT in VASP 6.6.1, at 520 eV, without spin–orbit coupling. rev-vdW-DF2 relaxed the crystal, with its cell and in its starting symmetry unless a mode at Γ proved clearly unstable, and the free molecule. r²SCAN-D4, r²SCAN+rVV10 and, in all but the dearest crystals, PBE0-D4 are single points on those structures. The compound is taken to stay this crystal and to evaporate whole: melting, other crystal forms, the loss of a ligand and decomposition weren't calculated, so a value doesn't show that it can be sublimed. Each molecule is in a cube that keeps it over 9 Å from its images, with a dipole correction. The crystal's k-mesh is 3×2×2 for its energies, in a primitive cell of 5.6×9.8×11.6 Å. PBE0's exact exchange is cut off at 7 Å in both phases. No larger or smaller molecule was tried in the vapour. Every method shares rev-vdW-DF2's harmonic vibrations. The crystal has no thermal expansion or disorder, which overstates the entropy of sublimation and the pressure. The gas is ideal, with one conformer and any mirror image. Above its melting point the real pressure is the liquid's, which is lower. The vibrations come from finite differences, of 0.015 Å in the gas and 0.015 Å in the crystal, in a cell of 162 atoms at one k-point, with Phonopy and no dipole–dipole correction. Imaginary modes count as real, and none as under 8 cm⁻¹. By our own approximation, each group that can turn has a weak further spring, so that its entropy tends to a free rotor's and doesn't grow without limit.", "known_errors": ["In a check against measurements, rev-vdW-DF2 met our marks for enthalpies and temperatures, but missed our mark for changes between like compounds. They're mostly halides, carbonyls, cyclopentadienyls and β-diketonates, with no amide or alkoxide. Some vibrations, single points and gases' shapes were redone after its first scores.", "On 69 measured crystals the enthalpy's mean error was 13% in rev-vdW-DF2, 13% in r²SCAN-D4, 19% in r²SCAN+rVV10 and 11% in PBE0-D4, with biases of +8%, +3%, +17% and +3%. Part of that is the measurements', as two of one compound differ by 13% on average, in the 39 that have several. In rev-vdW-DF2 the change between 92 like pairs was off by 14 kJ/mol (81% of its mean size), with the right sign in 40 of the 53 changes of 10 kJ/mol or more.", "On 29, the kelvins at which a measured pressure is reached were off by 8%, 12%, 8% and 12%, in that order of methods, and the pressures by a mean 1.0, 1.6, 1.0 and 1.7 powers of ten. For the 16 metal-organics, hypothetical packings included, log10 of the calculated pressure over the measured one averaged +1.2, +1.9, +0.1 and +2.4, and 9 M(acac)3's entropies of sublimation were 12 to 20% too high, which r²SCAN+rVV10's high enthalpies offset.", "Hypothetical packings were off by 24% in 25 enthalpies and 15% in 6 temperatures, in rev-vdW-DF2. The worst temperature, ZrBr4's, was off by -44%.", "A second DFT program, our DFT code, repeated 44 early crystals' static energies on the same structures. It differed by a mean 1.5% in r²SCAN+rVV10, but was always lower in rev-vdW-DF2: by 4 to 7% for compounds with carbon, and by up to 18% for halides.", "In small crystals, 680 eV (six tested) or finer grids (five) moved the static energies by 0.6% at most. Another 3 Å on the least vacuum and the mesh's least repeat (eleven) moved them by up to 0.3%, or 2% in SbI3. A larger cell for the vibrations moved six crystals' entropies by up to 1.6%, and their lowest optical modes by up to 7%, but in 39 whose first cell had forces of over 0.04 eV/Å it moved the entropy by up to 6%, and in 17 of those a low mode by 10 to 58%. ", "For a random 30 early molecules of over 35 atoms, a longer search of the gas's shapes, from another seed, gained at most 0.6 kJ/mol (0.3% of the static energy). "], "spin": {"net_unpaired_electrons": "0", "about": "No other spin of the crystal's own molecule was calculated."}, "sublimation": [{"change": "C6H18Ge2S, crystal → C6H18Ge2S, gas", "static_energy_kJ_per_mol": {"rev-vdW-DF2": 81.2, "r²SCAN-D4": 72.0, "r²SCAN+rVV10": 78.7, "PBE0-D4": 77.7, "range": "9.2 kJ/mol, 12% of their mean size"}, "enthalpy_at_298_K_kJ_per_mol": {"rev-vdW-DF2": 76.5, "r²SCAN-D4": 67.3, "r²SCAN+rVV10": 74.0, "PBE0-D4": 72.9, "range": "9.2 kJ/mol, 13% of their mean size"}, "entropy_at_298_K_and_1_bar_J_per_mol_K": 206, "zero_point_change_kJ_per_mol": -3.1}], "vapour_pressure_over_the_crystal": {"°C": [-25, 25, 75], "log10_Pa": {"r²SCAN-D4": [1.6, 4.0, 5.7], "r²SCAN+rVV10": [0.2, 2.8, 4.7], "PBE0-D4": [0.4, 3.0, 4.8]}, "K_at_which_it_is_133_Pa_(1_Torr)": {"rev-vdW-DF2": 293, "r²SCAN-D4": 258, "r²SCAN+rVV10": 283, "PBE0-D4": 279, "range": "35 K, 13% of their mean size"}}, "parts_of_the_first_static_energy_kJ_per_mol": {"parting_the_rigid_molecules_in_rev-vdW-DF2": 85.1, "their_relaxing_in_the_gas_in_rev-vdW-DF2": -3.8, "the_D4_term_of_r²SCAN-D4": 48.5, "the_D4_term_of_PBE0-D4": 83.2}, "in_rev-vdW-DF2": {"mean_bonds_Å": {"relaxed_crystal": {"Ge–S": 2.26, "Ge–C": 1.963}, "gas": {"Ge–S": 2.25, "Ge–C": 1.963}}, "crystal": {"density_g_per_cm3": 1.584, "short_contacts_between_molecules_Å": {"S···H": 2.98, "H···H": 2.32, "C···H": 2.99}, "lowest_optical_modes_at_Γ_cm-1": "26 30 41 46 50 54 57 62 64 66 76 80", "space_group": "C2/c", "hall_symbol": "-C 2yc", "cell_Å_and_degrees": [18.786, 5.639, 11.642, 90.0, 114.58, 90.0], "fractional_sites": "Ge 0.8986 0.0696 0.7248; S 0.0000 0.8282 0.7500; C 0.8691 0.2633 0.5718; C 0.8137 0.8453 0.7022; C 0.9220 0.2663 0.8751; H 0.9129 0.4015 0.5843; H 0.8125 0.3494 0.5519; H 0.8628 0.1494 0.4914; H 0.7962 0.7500 0.6121; H 0.7631 0.9448 0.7017; H 0.8328 0.7161 0.7798; H 0.8664 0.3228 0.8773; H 0.9552 0.4251 0.8719; H 0.9556 0.1672 0.9623"}, "gas": {"C6H18Ge2S": {"search": "The learned potential OrbMol-v2 relaxed 24 shaken starts, with any groups turned, and no other isomer tried. DFT relaxed the shape that it has in the crystal's start, and the potential's lowest. They ended within 0.3 kJ/mol.", "dipole_D": 1.93, "symmetry_within_0.3_Å": {"symmetry_number": 2, "is_chiral": true}, "lowest_modes_cm-1": "46 48 82 106 111 119 120 127 131 141 151 152", "structure_Å": "Ge 1.177 -0.455 1.264; Ge -1.148 0.542 -1.256; S -0.416 -1.251 -0.111; C 1.390 -1.869 2.604; C 2.858 -0.198 0.283; C 0.625 1.216 2.137; C 0.335 1.670 -1.881; C -2.396 1.588 -0.160; C -2.089 -0.232 -2.791; H 0.455 -2.002 3.164; H 2.194 -1.599 3.306; H 1.649 -2.818 2.116; H 3.135 -1.133 -0.224; H 3.658 0.077 0.988; H 2.757 0.596 -0.468; H -0.340 1.076 2.643; H 0.534 2.037 1.413; H 1.383 1.494 2.885; H 1.053 1.066 -2.453; H 0.857 2.147 -1.041; H -0.068 2.458 -2.534; H -2.836 2.393 -0.768; H -1.882 2.035 0.702; H -3.200 0.936 0.207; H -2.536 0.570 -3.397; H -1.388 -0.805 -3.413; H -2.887 -0.904 -2.446"}}}, "run_times": ["r²SCAN single point on a molecule, to choose its spin, in VASP (27 atoms): 43 s on 16 vCPUs (Intel Xeon).", "rev-vdW-DF2 relaxation of a crystal and its cell in VASP (54 atoms): 305 s on 16 vCPUs (Intel Xeon).", "rev-vdW-DF2 force constants of a crystal by finite differences in VASP (162 atoms): 5,910 s on 16 vCPUs (AMD EPYC).", "phonons and free energies from the force constants, in Phonopy (54 atoms): 4 s on 4 vCPUs (AMD EPYC).", "single points on a crystal, up to r²SCAN+rVV10, in VASP (54 atoms): 165 s on 16 vCPUs (Intel Xeon).", "single points on a crystal, up to PBE0, in VASP (54 atoms): 1,522 s on 16 vCPUs (AMD EPYC).", "rev-vdW-DF2 single point on a molecule in its crystal's shape, in VASP (27 atoms): 89 s on 16 vCPUs (AMD EPYC).", "a search of a molecule's shapes, with the learned potential OrbMol-v2 (27 atoms): 28 s on 8 vCPUs (Intel Xeon).", "rev-vdW-DF2 relaxation of a molecule in VASP, 2 runs (27 atoms): 199 to 537 s each on 16 vCPUs (AMD EPYC, Intel Xeon).", "rev-vdW-DF2 force constants of a molecule by finite differences in VASP, 2 runs (27 atoms): 1,241 to 2,476 s each on 16 vCPUs (AMD EPYC).", "single points on a molecule, up to r²SCAN+rVV10, in VASP (27 atoms): 164 s on 16 vCPUs (Intel Xeon).", "single points on a molecule, up to PBE0, in VASP (27 atoms): 178 s on 16 vCPUs (AMD EPYC)."]}